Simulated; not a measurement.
{"material": "amorphous SiO₂/largely crystalline HfO₂ with an oxide layer of 75% Ag and 25% Mg", "family": "dipole layers between amorphous silica and largely crystalline hafnia", "design": {"dopant": "Mg", "codopant": "Ag", "share": 75}, "added_cations_1e14_per_cm2": {"Ag": 5.44, "Mg": 1.81}, "method": "Learned potentials made this structure. NEP89 quenched the two films, and PET-MAD relaxed them, and then, with every mass set to 25 u, melted the middle of the stack at 5000 K, held it at 3200 K for 4.5 ps, cooled it to 1400 K in 9 ps and then to 100 K, and relaxed it. r²SCAN at 500 eV (PAW, Γ point, dipole correction) then relaxed it for up to 12 steps, towards 0.12 eV/Å. Atoms tagged 0 stayed where the potentials put them, and those tagged 2 moved as one body. The undoped stacks' and crystalline oxides' values were calculated beforehand in the DFT code, with the same PAW files. A threshold shift is the vacuum step of a blank, which is the same stack with a layer of HfO₂, less this stack's.", "check_against_measurements": "This method missed its check: for six elements, differences between mean shifts were 0.32 V off, where 0.25 was allowed and predicting no change gives 0.44. That supports a large change's direction, and not its size. The other quantities are unchecked. No measured shift was compared for Ag.", "limits": "There is no silicon channel, gate metal or fixed charge, and the layer was put at the interface by hand. The potentials have no explicit long-range electrostatics. PET-MAD's energies favour large dipoles more than r²SCAN's do, so it probably exaggerates differences between layers. The slab's free faces can set its gap. The melt's height is fixed by an assumed volume for each oxide, which the added thickness mostly repeats.", "note": "This is one small glass. Its step scatters from glass to glass by 0.6 to 1.2 V, depending on the layer, so only the mean of many is a prediction. A state's shares are as the DFT code divides it among the atoms, and another division would give other shares.", "zero_of_the_shifts": "The blank only adds HfO₂ to HfO₂, which should shift nothing, yet its vacuum step lies 0.26 ± 0.05 V from that of the stack with no layer, for an unknown cause. So the zero of these shifts is unsure by about that much, and those from the blank were mostly more negative than the measured ones.", "threshold_shift_of_all_cells_V": {"mean": -0.831, "standard_error": 0.078, "cells": 123, "mean_from_the_stack_with_no_layer": -0.569}, "r2SCAN": {"vacuum_step_hafnia_less_silica_eV": -1.001, "slab_gap_eV": 2.871, "highest_filled_state_shares": {"O": 0.47, "Si": 0.01, "Hf": 0.02, "Ag": 0.49, "Mg": 0.0}, "lowest_empty_state_shares": {"O": 0.49, "Si": 0.07, "Hf": 0.03, "Ag": 0.39, "Mg": 0.02}, "threshold_shift_V": -0.364, "largest_force_left_eV_per_angstrom": 0.142, "dopants": {"Ag": {"effective_coordination_number": 3.33, "oxygen_bond_angstrom": 2.318, "share_of_its_oxygens_on_Si": 0.8, "share_of_its_oxygens_on_Hf": 0.35}, "Mg": {"effective_coordination_number": 3.92, "oxygen_bond_angstrom": 2.042, "share_of_its_oxygens_on_Si": 0.88, "share_of_its_oxygens_on_Hf": 0.25}}, "Si_O_Si_bridges": 41, "oxygens_on_one_Si": 14, "O_O_bonds": 0}, "structure_from_the_learned_potentials": {"cell_angstrom": [10.5, 10.5, 28.0], "elements": "O O O O O Si Si O Si Si Si Si O O O O O O Si O O O Si O Si Si O Si Si O O O O O O Si O O O O Si O O O O Si Si Si O O O Si Si Si O O O O O O O Si O O O Si O O Si Si O O Hf O O O Hf Hf O O O O Hf O O Hf O O Hf O Hf O O O Hf O O O O O Hf Hf O O O O O O O Hf O O O O O O O Hf Hf Hf Hf O O O O O Hf O O Hf Hf O O Hf Hf O O Hf Hf O Hf Hf O O O Ag Ag O O Ag Ag O Ag Ag Mg Mg O", "tags": "0001110111010010110000111011001110100011000101001010110000100111100011111221121121211121112222111222211222222112111211222111222222121121121112211111111111111", "positions_angstrom": [[0.65, 7.372, 8.459], [7.923, 1.244, 8.688], [8.606, 9.774, 5.675], [2.634, 3.928, 12.685], [9.556, 0.617, 12.884], [7.822, 6.754, 9.858], [7.054, 9.508, 6.118], [6.687, 7.181, 10.95], [8.016, 2.826, 9.06], [5.535, 6.331, 11.782], [3.577, 5.791, 7.05], [2.44, 9.935, 15.121], [9.646, 9.429, 7.983], [1.666, 3.479, 5.123], [8.881, 7.974, 9.943], [0.365, 2.667, 7.221], [0.383, 4.32, 11.451], [3.137, 3.595, 10.161], [6.63, 6.561, 6.853], [2.725, 1.775, 6.744], [2.504, 6.864, 6.451], [7.392, 6.573, 8.298], [3.092, 2.783, 11.585], [9.378, 8.829, 14.258], [7.51, 4.734, 13.579], [6.426, 0.661, 8.425], [5.645, 0.686, 9.868], [9.331, 4.221, 11.15], [10.016, 9.482, 6.414], [9.395, 3.806, 5.35], [9.264, 2.966, 10.089], [8.607, 5.427, 10.339], [3.425, 8.701, 14.707], [0.58, 0.2, 6.232], [7.02, 1.29, 12.081], [1.262, 1.297, 7.234], [8.175, 3.65, 7.663], [7.003, 2.709, 5.424], [6.661, 3.066, 9.991], [4.708, 5.719, 10.523], [0.353, 3.848, 6.074], [1.536, 0.612, 8.663], [5.041, 6.431, 7.142], [4.683, 2.367, 11.807], [3.737, 4.37, 6.304], [4.542, 7.525, 14.485], [5.783, 1.675, 5.733], [3.136, 2.977, 5.739], [8.032, 6.05, 14.359], [4.432, 2.27, 5.006], [2.182, 1.504, 11.51], [7.929, 3.869, 6.077], [3.258, 5.206, 10.025], [10.161, 10.271, 14.114], [6.676, 9.743, 7.69], [6.801, 7.912, 5.948], [5.627, 1.62, 7.368], [6.175, 0.134, 5.291], [6.038, 8.028, 14.891], [0.434, 5.36, 6.691], [0.163, 8.031, 5.998], [10.245, 8.526, 9.197], [0.439, 9.31, 10.408], [6.25, 5.147, 12.607], [1.273, 9.911, 13.97], [0.928, 6.899, 6.904], [2.892, 5.455, 8.481], [7.207, 5.324, 5.966], [6.037, 1.914, 11.02], [1.557, 5.108, 12.253], [2.232, 5.965, 11.018], [4.024, 6.256, 15.382], [1.368, 3.299, 19.003], [1.552, 0.057, 20.981], [10.296, 8.162, 22.991], [7.085, 4.197, 18.776], [7.955, 7.885, 15.299], [3.299, 1.473, 21.465], [1.529, 1.933, 17.476], [7.011, 6.96, 19.42], [6.8, 0.104, 22.936], [8.575, 1.65, 17.476], [10.297, 6.722, 21.468], [3.079, 9.736, 18.913], [2.442, 4.59, 18.075], [8.633, 2.921, 19.028], [5.048, 7.836, 21.177], [3.258, 7.162, 19.331], [10.428, 0.704, 17.347], [4.993, 10.006, 17.354], [5.048, 9.31, 22.566], [8.559, 5.308, 20.982], [3.298, 0.104, 22.937], [8.545, 7.834, 21.18], [3.348, 0.781, 17.506], [10.291, 9.551, 18.451], [6.72, 1.767, 19.351], [6.794, 8.162, 22.994], [5.048, 2.588, 21.174], [6.8, 5.353, 22.936], [5.049, 4.059, 22.565], [1.441, 8.328, 18.877], [4.649, 7.18, 12.85], [10.301, 5.353, 22.941], [3.299, 5.354, 22.939], [3.299, 8.164, 22.992], [8.56, 0.056, 20.982], [1.551, 5.306, 20.982], [10.301, 0.102, 22.939], [8.55, 8.344, 18.681], [8.227, 6.869, 17.08], [8.549, 2.585, 21.179], [3.391, 2.085, 19.295], [9.999, 0.712, 15.411], [6.93, 0.7, 15.231], [1.548, 7.835, 21.181], [6.881, 9.476, 19.008], [4.953, 8.813, 19.009], [3.297, 6.724, 21.466], [6.796, 6.724, 21.468], [1.549, 9.309, 22.567], [1.705, 7.282, 17.234], [10.122, 4.131, 18.636], [10.33, 1.686, 19.39], [5.053, 0.061, 20.981], [10.3, 2.912, 22.989], [8.549, 9.308, 22.567], [6.797, 2.914, 22.99], [1.551, 2.585, 21.177], [1.551, 4.058, 22.566], [6.829, 0.446, 17.14], [3.301, 2.913, 22.991], [8.154, 9.338, 16.832], [5.214, 3.085, 18.908], [6.798, 1.475, 21.466], [10.265, 7.257, 19.394], [4.954, 4.725, 17.639], [8.552, 4.059, 22.566], [3.399, 6.17, 17.433], [1.752, 9.937, 16.629], [6.636, 5.907, 17.86], [10.3, 1.472, 21.465], [5.05, 5.309, 20.98], [5.087, 2.007, 17.262], [3.301, 0.791, 15.354], [3.547, 0.703, 9.289], [0.811, 8.043, 12.202], [7.107, 3.456, 14.468], [5.161, 7.321, 17.647], [5.157, 3.998, 15.387], [8.315, 9.843, 11.464], [8.604, 4.013, 12.566], [1.058, 6.76, 15.311], [5.061, 1.387, 14.174], [7.951, 1.677, 13.827], [0.808, 0.693, 10.527], [1.006, 6.117, 13.329]]}, "structure_after_r2SCAN": {"cell_angstrom": [10.5, 10.5, 28.0], "elements": "O O O O O Si Si O Si Si Si Si O O O O O O Si O O O Si O Si Si O Si Si O O O O O O Si O O O O Si O O O O Si Si Si O O O Si Si Si O O O O O O O Si O O O Si O O Si Si O O Hf O O O Hf Hf O O O O Hf O O Hf O O Hf O Hf O O O Hf O O O O O Hf Hf O O O O O O O Hf O O O O O O O Hf Hf Hf Hf O O O O O Hf O O Hf Hf O O Hf Hf O O Hf Hf O Hf Hf O O O Ag Ag O O Ag Ag O Ag Ag Mg Mg O", "tags": "0001110111010010110000111011001110100011000101001010110000100111100011111221121121211121112222111222211222222112111211222111222222121121121112211111111111111", "positions_angstrom": [[0.65, 7.372, 8.459], [7.923, 1.244, 8.688], [8.606, 9.774, 5.675], [2.688, 3.724, 12.648], [9.982, 0.73, 12.052], [8.002, 6.721, 9.782], [7.054, 9.508, 6.118], [6.885, 7.018, 10.901], [8.049, 2.814, 9.033], [5.688, 6.145, 11.565], [3.577, 5.791, 7.05], [2.48, 9.81, 14.512], [9.646, 9.429, 7.983], [1.666, 3.479, 5.123], [8.939, 8.022, 9.919], [0.365, 2.667, 7.221], [0.61, 4.123, 11.153], [3.263, 3.475, 10.097], [6.63, 6.561, 6.853], [2.725, 1.775, 6.744], [2.504, 6.864, 6.451], [7.392, 6.573, 8.298], [3.235, 2.648, 11.516], [9.361, 9.047, 13.489], [7.729, 4.85, 13.398], [6.426, 0.661, 8.425], [5.714, 0.69, 9.905], [9.534, 4.194, 10.964], [10.016, 9.482, 6.414], [9.395, 3.806, 5.35], [9.333, 2.92, 9.981], [8.914, 5.44, 10.131], [3.441, 8.562, 14.163], [0.58, 0.2, 6.232], [7.192, 1.378, 12.102], [1.262, 1.297, 7.234], [8.175, 3.65, 7.663], [7.003, 2.709, 5.424], [6.73, 3.091, 9.986], [4.918, 5.529, 10.28], [0.353, 3.848, 6.074], [1.536, 0.612, 8.663], [5.041, 6.431, 7.142], [4.831, 2.388, 11.825], [3.737, 4.37, 6.304], [4.627, 7.459, 14.019], [5.783, 1.675, 5.733], [3.136, 2.977, 5.739], [8.159, 6.331, 13.873], [4.432, 2.27, 5.006], [2.453, 1.298, 11.382], [7.929, 3.869, 6.077], [3.401, 5.08, 9.955], [10.317, 10.397, 13.37], [6.676, 9.743, 7.69], [6.801, 7.912, 5.948], [5.627, 1.62, 7.368], [6.175, 0.134, 5.291], [6.072, 8.092, 14.426], [0.434, 5.36, 6.691], [0.163, 8.031, 5.998], [10.312, 8.558, 9.186], [0.628, 9.246, 10.349], [6.329, 4.995, 12.513], [1.365, 9.855, 13.344], [0.928, 6.899, 6.904], [2.892, 5.455, 8.481], [7.207, 5.324, 5.966], [6.165, 1.936, 11.027], [1.656, 4.894, 12.12], [2.489, 5.823, 11.065], [4.152, 6.151, 14.843], [1.608, 3.027, 18.343], [1.768, -0.244, 20.289], [10.512, 7.861, 22.299], [7.288, 4.02, 18.057], [8.03, 8.208, 14.732], [3.515, 1.173, 20.773], [1.668, 1.7, 16.821], [7.267, 6.668, 18.73], [7.016, -0.197, 22.244], [8.752, 1.635, 16.8], [10.513, 6.421, 20.776], [3.245, 9.509, 18.222], [2.849, 4.292, 17.572], [8.878, 2.846, 18.382], [5.263, 7.536, 20.486], [3.531, 6.957, 18.708], [10.49, 0.448, 16.7], [5.195, 9.875, 16.804], [5.264, 9.009, 21.874], [8.775, 5.008, 20.29], [3.514, -0.196, 22.246], [8.761, 7.534, 20.488], [3.501, 0.596, 16.882], [10.582, 9.374, 18.008], [6.897, 1.562, 18.643], [7.01, 7.862, 22.302], [5.264, 2.287, 20.482], [7.016, 5.052, 22.245], [5.264, 3.759, 21.873], [1.654, 8.119, 18.326], [4.73, 7.103, 12.425], [10.517, 5.052, 22.249], [3.514, 5.054, 22.247], [3.515, 7.864, 22.3], [8.775, -0.244, 20.29], [1.766, 5.006, 20.29], [10.516, -0.198, 22.247], [8.839, 8.152, 18.122], [8.394, 7.001, 16.417], [8.764, 2.285, 20.487], [3.604, 1.817, 18.636], [10.061, 0.848, 14.665], [7.226, 0.268, 14.829], [1.764, 7.534, 20.489], [7.079, 9.249, 18.33], [5.117, 8.59, 18.371], [3.513, 6.424, 20.775], [7.012, 6.423, 20.776], [1.764, 9.009, 21.875], [1.956, 7.075, 16.701], [10.412, 3.958, 17.967], [10.484, 1.465, 18.706], [5.269, -0.24, 20.289], [10.516, 2.612, 22.297], [8.765, 9.008, 21.875], [7.012, 2.613, 22.298], [1.767, 2.284, 20.486], [1.767, 3.758, 21.874], [7.047, 0.302, 16.823], [3.516, 2.612, 22.299], [8.713, 9.456, 16.397], [5.391, 2.973, 18.192], [7.013, 1.175, 20.774], [10.466, 6.974, 18.727], [5.249, 4.563, 16.868], [8.768, 3.758, 21.874], [3.656, 5.949, 16.833], [1.728, 9.768, 15.966], [6.918, 5.747, 17.072], [10.516, 1.171, 20.773], [5.265, 5.009, 20.288], [5.245, 1.862, 16.586], [3.409, 0.62, 14.761], [3.547, 0.407, 9.378], [0.806, 7.758, 11.99], [7.501, 3.711, 14.523], [5.402, 7.131, 17.011], [5.116, 3.395, 14.601], [8.166, 9.886, 11.286], [8.801, 4.104, 12.389], [1.043, 6.496, 14.984], [5.35, 0.542, 13.741], [8.194, 1.797, 13.938], [0.814, 0.685, 10.578], [0.833, 5.81, 13.096]]}, "run_times": ["melt and quench of 2 cells with the learned potential PET-MAD, 64 runs (157 atoms): 2,581 to 6,597 s each on 4 vCPUs (AMD EPYC, Intel Xeon).", "r²SCAN relaxation, 125 runs (157 atoms): 120 to 1,118 s each on 16 vCPUs (AMD EPYC, Intel Xeon).", "HSE06 single point, 4 runs (157 atoms): 373 to 488 s each on 16 vCPUs (AMD EPYC)."]}